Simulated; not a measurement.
{"material": "amorphous SiO₂/largely crystalline HfO₂ with an oxide layer of 75% Y and 25% Ta", "family": "dipole layers between amorphous silica and largely crystalline hafnia", "design": {"dopant": "Y", "codopant": "Ta", "share": 25}, "added_cations_1e14_per_cm2": {"Ta": 1.81, "Y": 5.44}, "method": "Learned potentials made this structure. NEP89 quenched the two films, and PET-MAD relaxed them, and then, with every mass set to 25 u, melted the middle of the stack at 5000 K, held it at 3200 K for 4.5 ps, cooled it to 1400 K in 9 ps and then to 100 K, and relaxed it. r²SCAN at 500 eV (PAW, Γ point, dipole correction) then relaxed it for up to 12 steps, towards 0.12 eV/Å. Atoms tagged 0 stayed where the potentials put them, and those tagged 2 moved as one body. The undoped stacks' and crystalline oxides' values were calculated beforehand in the DFT code, with the same PAW files. A threshold shift is the vacuum step of a blank, which is the same stack with a layer of HfO₂, less this stack's.", "check_against_measurements": "This method missed its check: for six elements, differences between mean shifts were 0.32 V off, where 0.25 was allowed and predicting no change gives 0.44. That supports a large change's direction, and not its size. The other quantities are unchecked. Measured with Y alone, in other stacks: −0.14 V for 0.1 nm of its oxide, and −0.22 V for 0.7 nm (Zheng et al., IEEE Transactions on Electron Devices, 2022).", "limits": "There is no silicon channel, gate metal or fixed charge, and the layer was put at the interface by hand. The potentials have no explicit long-range electrostatics. PET-MAD's energies favour large dipoles more than r²SCAN's do, so it probably exaggerates differences between layers. The slab's free faces can set its gap. The melt's height is fixed by an assumed volume for each oxide, which the added thickness mostly repeats.", "note": "This is one small glass. Its step scatters from glass to glass by 0.6 to 1.2 V, depending on the layer, so only the mean of many is a prediction. A state's shares are as the DFT code divides it among the atoms, and another division would give other shares.", "zero_of_the_shifts": "The blank only adds HfO₂ to HfO₂, which should shift nothing, yet its vacuum step lies 0.26 ± 0.05 V from that of the stack with no layer, for an unknown cause. So the zero of these shifts is unsure by about that much, and those from the blank were mostly more negative than the measured ones. This layer's mean shift is negative from the blank and positive from the stack with no layer, so the calculation doesn't show which way it moves a threshold.", "threshold_shift_of_all_cells_V": {"mean": -0.205, "standard_error": 0.072, "cells": 128, "mean_from_the_stack_with_no_layer": 0.06}, "r2SCAN": {"vacuum_step_hafnia_less_silica_eV": -1.419, "slab_gap_eV": 4.28, "highest_filled_state_shares": {"O": 0.96, "Si": 0.01, "Hf": 0.03, "Y": 0.01, "Ta": 0.0}, "lowest_empty_state_shares": {"O": 0.38, "Si": 0.01, "Hf": 0.02, "Y": 0.05, "Ta": 0.54}, "threshold_shift_V": 0.123, "largest_force_left_eV_per_angstrom": 0.105, "dopants": {"Ta": {"effective_coordination_number": 5.36, "oxygen_bond_angstrom": 1.959, "share_of_its_oxygens_on_Si": 0.22, "share_of_its_oxygens_on_Hf": 0.56}, "Y": {"effective_coordination_number": 5.12, "oxygen_bond_angstrom": 2.241, "share_of_its_oxygens_on_Si": 0.29, "share_of_its_oxygens_on_Hf": 0.54}}, "Si_O_Si_bridges": 43, "oxygens_on_one_Si": 10, "O_O_bonds": 0}, "structure_from_the_learned_potentials": {"cell_angstrom": [10.5, 10.5, 29.0], "elements": "O O Si O O O O Si O O O Si O O O Si O Si Si O O O O O O O Si O Si Si O O O Si O O Si O Si O Si O O O O Si O O Si O Si O O O O Si O O Si O O Si Si O O Si Si O Si Si O O O O Hf O O O O O O O O O Hf Hf O Hf Hf O O Hf O Hf O O O Hf O Hf Hf O O O O O O Hf Hf O O O Hf Hf O O Hf O Hf O O Hf O O O Hf O O O O Hf Hf O Hf O O O Hf O O O O Hf Hf O O O O Y O O O Y O O Y Ta O O O Y Y O Ta Y O", "tags": "1000100110000110010010110010011010101111100110011111001110000100111100112212111222122212111221121121212122212211121212112222122111122211211121211111111111111111111111", "positions_angstrom": [[6.252, 9.099, 9.683], [10.329, 9.98, 5.292], [3.38, 1.358, 5.995], [6.757, 5.049, 8.188], [0.838, 9.278, 9.677], [6.169, 8.656, 5.491], [4.841, 9.188, 7.674], [6.372, 9.068, 13.848], [7.601, 8.792, 14.975], [3.032, 5.545, 5.066], [8.821, 7.913, 5.367], [7.364, 7.682, 6.035], [7.902, 3.769, 6.22], [8.342, 8.024, 10.426], [2.938, 2.154, 9.955], [0.332, 0.782, 6.11], [10.494, 8.426, 7.4], [4.166, 2.104, 8.963], [10.331, 9.633, 8.489], [9.469, 2.91, 8.216], [9.326, 4.268, 10.519], [4.723, 3.605, 8.816], [5.049, 5.869, 10.296], [5.15, 0.877, 9.401], [10.488, 4.592, 6.511], [1.016, 7.548, 5.101], [10.292, 3.442, 9.53], [3.54, 8.05, 5.729], [9.413, 3.357, 6.655], [8.524, 8.974, 11.788], [2.928, 6.068, 13.18], [0.295, 0.471, 7.713], [8.151, 2.808, 12.487], [10.304, 8.426, 5.77], [7.986, 7.662, 17.399], [1.853, 0.997, 5.674], [2.057, 9.35, 10.725], [9.172, 7.917, 12.833], [1.924, 1.868, 11.125], [8.217, 5.428, 12.586], [8.118, 4.122, 11.56], [9.912, 2.078, 5.788], [6.963, 6.157, 5.731], [6.723, 4.076, 10.718], [0.895, 4.516, 8.987], [3.625, 4.202, 5.832], [1.872, 6.428, 7.232], [5.592, 7.679, 13.637], [7.67, 8.633, 9.058], [7.09, 9.442, 12.424], [5.783, 4.707, 9.48], [1.89, 0.271, 11.526], [3.558, 1.579, 7.602], [3.666, 2.724, 5.143], [0.43, 2.283, 10.516], [4.88, 9.769, 9.185], [5.511, 10.422, 14.256], [4.324, 0.111, 5.528], [2.386, 6.914, 5.748], [5.187, 4.408, 6.2], [7.48, 7.823, 7.634], [9.28, 6.423, 13.364], [4.714, 9.126, 6.072], [2.556, 3.998, 7.056], [1.923, 8.031, 11.671], [1.692, 7.11, 12.999], [8.549, 7.822, 15.85], [3.528, 9.341, 10.0], [6.7, 4.818, 6.577], [1.29, 4.928, 7.468], [0.377, 6.093, 13.12], [8.74, 9.832, 8.757], [6.358, 5.672, 23.869], [1.108, 8.426, 22.109], [2.845, 3.388, 18.429], [1.1, 5.698, 21.917], [2.753, 9.826, 20.243], [7.889, 4.625, 18.253], [8.639, 10.191, 18.114], [4.612, 8.428, 22.097], [4.611, 0.452, 21.912], [6.359, 0.422, 23.865], [6.292, 2.109, 15.956], [2.856, 5.673, 23.863], [9.861, 9.546, 22.406], [8.107, 1.709, 23.502], [2.867, 4.561, 20.207], [8.107, 6.958, 23.499], [1.093, 0.702, 19.726], [4.575, 2.068, 18.146], [7.811, 2.057, 18.2], [4.608, 1.71, 23.496], [4.607, 3.176, 22.106], [6.223, 8.659, 18.381], [4.601, 4.613, 18.245], [9.858, 8.11, 23.934], [1.516, 8.231, 14.181], [4.52, 0.795, 19.842], [6.356, 8.113, 23.921], [4.625, 5.984, 19.76], [4.608, 6.962, 23.49], [1.105, 7.391, 18.349], [6.356, 2.863, 23.93], [4.954, 3.934, 13.52], [1.104, 3.173, 22.106], [9.855, 5.668, 23.869], [8.114, 8.422, 22.109], [9.916, 8.604, 18.487], [9.853, 4.292, 22.399], [9.855, 2.861, 23.927], [6.512, 7.075, 19.782], [6.462, 10.059, 16.922], [8.072, 5.823, 19.84], [2.855, 4.294, 22.399], [6.452, 9.789, 20.085], [2.862, 8.112, 23.92], [2.837, 8.491, 18.597], [9.862, 0.42, 23.878], [8.124, 0.735, 19.801], [2.888, 7.05, 20.062], [2.856, 2.862, 23.926], [2.861, 9.545, 22.395], [8.114, 0.447, 21.921], [4.609, 5.698, 21.914], [9.855, 4.612, 20.278], [1.106, 1.709, 23.498], [2.863, 0.421, 23.863], [9.942, 9.75, 20.244], [9.621, 7.079, 19.762], [6.281, 4.537, 20.284], [6.246, 3.328, 18.615], [6.358, 4.294, 22.4], [8.105, 3.169, 22.106], [1.105, 6.96, 23.498], [9.866, 1.794, 19.94], [6.276, 1.866, 20.09], [8.105, 5.697, 21.917], [1.09, 5.921, 19.778], [4.409, 9.949, 18.334], [4.618, 7.444, 18.25], [1.104, 0.451, 21.917], [9.454, 10.263, 11.742], [6.365, 9.545, 22.395], [7.94, 0.94, 16.426], [2.659, 3.131, 16.177], [1.174, 4.624, 18.249], [2.319, 2.706, 12.394], [10.041, 8.485, 16.258], [4.64, 0.581, 16.361], [1.263, 2.018, 18.024], [0.276, 0.279, 14.963], [8.165, 1.05, 14.442], [2.757, 3.941, 14.035], [2.466, 0.445, 15.826], [9.718, 2.134, 16.504], [6.361, 2.08, 13.756], [1.066, 1.89, 15.955], [2.804, 1.896, 19.965], [0.724, 2.875, 14.41], [2.834, 8.527, 16.517], [5.101, 5.929, 12.493], [9.822, 1.335, 13.141], [8.883, 6.479, 14.96], [1.34, 9.268, 15.726], [9.789, 3.344, 18.386], [1.082, 9.875, 18.063]]}, "structure_after_r2SCAN": {"cell_angstrom": [10.5, 10.5, 29.0], "elements": "O O Si O O O O Si O O O Si O O O Si O Si Si O O O O O O O Si O Si Si O O O Si O O Si O Si O Si O O O O Si O O Si O Si O O O O Si O O Si O O Si Si O O Si Si O Si Si O O O O Hf O O O O O O O O O Hf Hf O Hf Hf O O Hf O Hf O O O Hf O Hf Hf O O O O O O Hf Hf O O O Hf Hf O O Hf O Hf O O Hf O O O Hf O O O O Hf Hf O Hf O O O Hf O O O O Hf Hf O O O O Y O O O Y O O Y Ta O O O Y Y O Ta Y O", "tags": "1000100110000110010010110010011010101111100110011111001110000100111100112212111222122212111221121121212122212211121212112222122111122211211121211111111111111111111111", "positions_angstrom": [[6.273, 9.115, 9.665], [10.329, 9.98, 5.292], [3.38, 1.358, 5.995], [6.757, 5.049, 8.188], [0.841, 9.225, 9.647], [6.169, 8.656, 5.491], [4.841, 9.188, 7.674], [6.196, 8.968, 13.677], [7.39, 8.644, 14.825], [3.032, 5.545, 5.066], [8.821, 7.913, 5.367], [7.364, 7.682, 6.035], [7.902, 3.769, 6.22], [8.33, 7.959, 10.377], [2.988, 2.157, 10.022], [0.332, 0.782, 6.11], [10.494, 8.426, 7.4], [4.167, 2.103, 8.966], [10.331, 9.633, 8.489], [9.469, 2.91, 8.216], [9.305, 4.181, 10.525], [4.723, 3.605, 8.816], [4.989, 5.891, 10.215], [5.158, 0.877, 9.39], [10.488, 4.592, 6.511], [1.016, 7.548, 5.101], [10.299, 3.416, 9.518], [3.54, 8.05, 5.729], [9.413, 3.357, 6.655], [8.453, 8.926, 11.729], [2.787, 5.936, 13.114], [0.295, 0.471, 7.713], [8.011, 2.783, 12.442], [10.304, 8.426, 5.77], [7.751, 7.443, 17.201], [1.853, 0.997, 5.674], [2.073, 9.266, 10.671], [9.096, 7.898, 12.802], [1.89, 1.767, 11.094], [8.095, 5.42, 12.45], [8.037, 4.079, 11.498], [9.912, 2.078, 5.788], [6.963, 6.157, 5.731], [6.649, 4.064, 10.667], [0.892, 4.51, 8.99], [3.625, 4.202, 5.832], [1.872, 6.428, 7.232], [5.408, 7.592, 13.449], [7.675, 8.628, 9.04], [6.991, 9.36, 12.308], [5.748, 4.727, 9.441], [1.891, 0.174, 11.476], [3.558, 1.579, 7.602], [3.666, 2.724, 5.143], [0.434, 2.201, 10.425], [4.895, 9.767, 9.178], [5.322, 10.309, 14.073], [4.324, 0.111, 5.528], [2.386, 6.914, 5.748], [5.187, 4.408, 6.2], [7.48, 7.823, 7.634], [9.178, 6.367, 13.227], [4.714, 9.126, 6.072], [2.556, 3.998, 7.056], [1.938, 7.912, 11.562], [1.582, 6.993, 12.859], [8.334, 7.657, 15.674], [3.546, 9.311, 9.969], [6.7, 4.818, 6.577], [1.29, 4.928, 7.468], [0.245, 5.996, 12.904], [8.742, 9.831, 8.751], [6.089, 5.426, 23.657], [0.839, 8.18, 21.897], [2.608, 3.152, 18.264], [0.831, 5.453, 21.705], [2.49, 9.581, 20.034], [7.632, 4.395, 18.035], [8.369, 9.958, 17.931], [4.343, 8.182, 21.885], [4.342, 0.207, 21.7], [6.089, 0.176, 23.653], [6.077, 1.942, 15.812], [2.587, 5.428, 23.651], [9.592, 9.3, 22.194], [7.837, 1.463, 23.29], [2.608, 4.325, 20.012], [7.838, 6.712, 23.287], [0.844, 0.471, 19.534], [4.332, 1.832, 17.97], [7.584, 1.833, 18.014], [4.339, 1.465, 23.284], [4.338, 2.931, 21.894], [5.953, 8.435, 18.175], [4.352, 4.384, 18.059], [9.589, 7.865, 23.722], [1.304, 8.101, 14.019], [4.278, 0.551, 19.636], [6.087, 7.868, 23.709], [4.375, 5.752, 19.555], [4.339, 6.717, 23.278], [0.838, 7.172, 18.155], [6.087, 2.618, 23.718], [4.776, 3.81, 13.405], [0.835, 2.928, 21.894], [9.586, 5.423, 23.657], [7.845, 8.177, 21.896], [9.655, 8.38, 18.304], [9.584, 4.047, 22.187], [9.586, 2.616, 23.714], [6.256, 6.85, 19.563], [6.204, 9.856, 16.733], [7.808, 5.587, 19.63], [2.585, 4.048, 22.187], [6.173, 9.563, 19.877], [2.592, 7.867, 23.708], [2.588, 8.25, 18.395], [9.592, 0.175, 23.666], [7.866, 0.514, 19.605], [2.628, 6.805, 19.847], [2.586, 2.617, 23.714], [2.592, 9.3, 22.183], [7.844, 0.202, 21.709], [4.34, 5.452, 21.701], [9.586, 4.374, 20.064], [0.837, 1.464, 23.286], [2.593, 0.176, 23.651], [9.694, 9.51, 20.041], [9.354, 6.84, 19.553], [6.032, 4.305, 20.072], [6.001, 3.092, 18.397], [6.089, 4.049, 22.188], [7.835, 2.924, 21.894], [0.836, 6.714, 23.286], [9.616, 1.556, 19.736], [6.031, 1.639, 19.89], [7.836, 5.452, 21.705], [0.821, 5.688, 19.568], [4.146, 9.711, 18.123], [4.362, 7.206, 18.044], [0.834, 0.205, 21.705], [9.358, 10.226, 11.638], [6.095, 9.3, 22.183], [7.7, 0.719, 16.245], [2.508, 2.898, 16.056], [0.926, 4.398, 18.048], [2.148, 2.55, 12.431], [9.794, 8.355, 16.079], [4.416, 0.407, 16.162], [1.021, 1.805, 17.852], [0.121, 0.143, 14.738], [7.963, 0.906, 14.277], [2.613, 3.838, 14.004], [2.258, 0.25, 15.699], [9.5, 1.848, 16.341], [6.176, 1.986, 13.617], [0.863, 1.704, 15.808], [2.558, 1.652, 19.786], [0.506, 2.819, 14.366], [2.585, 8.288, 16.326], [4.942, 5.812, 12.391], [9.657, 1.301, 13.035], [8.744, 6.324, 14.813], [1.114, 9.107, 15.585], [9.53, 3.116, 18.186], [0.825, 9.659, 17.848]]}, "run_times": ["melt and quench of 2 cells with the learned potential PET-MAD, 64 runs (166 atoms): 3,038 to 5,411 s each on 4 vCPUs (AMD EPYC).", "r²SCAN relaxation, 128 runs (166 atoms): 117 to 782 s each on 16 vCPUs (AMD EPYC, Intel Xeon).", "HSE06 single point, 4 runs (166 atoms): 373 to 841 s each on 16 vCPUs (AMD EPYC, Intel Xeon)."]}